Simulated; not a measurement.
{"formula": "Sc4GeAs2S", "space_group": "P2/m", "property": "plasma frequency and Fermi velocity", "method": {"name": "r²SCAN", "program": "The DFT code and BoltzTraP2 26.3.1", "known_error": "In our tests on 28 metals, its plasma frequencies missed the measured ones by 13% in the median and were mostly too high, most of all in the magnets Fe and FeSn, at 1.7 and 2.6 times the measured."}, "notes": ["BoltzTraP2 interpolated the bands from 950 irreducible k-points. The sums over the Fermi surface are at 300 K, without spin–orbit coupling. The plasma frequency is Drude's, unscreened. All electrons are taken to have one mean free path λ, which isn't calculated. Correlations that make electrons heavier are left out."], "values": {"plasma_frequency_eV": 2.33, "rms_fermi_velocity_1e5_m_per_s": 5.33, "resistivity_times_mean_free_path_1e-16_ohm_m2": 52.2, "lowest_plasma_frequency_eV": 2.05, "highest_plasma_frequency_eV": 2.64, "resistivity_times_mean_free_path_along_best_axis_1e-16_ohm_m2": 46.0, "resistivity_times_mean_free_path_along_worst_axis_1e-16_ohm_m2": 62.3}, "structure": {"cell": {"a": 6.638, "b": 3.829, "c": 6.667, "beta": 109.28}, "sites": [["Sc", "2m", 0.2493, 0, 0.7529], ["Sc", "2n", 0.2485, 0.5, 0.2509], ["Ge", "1a", 0, 0, 0], ["As", "1e", 0.5, 0.5, 0], ["As", "1g", 0.5, 0, 0.5], ["S", "1f", 0, 0.5, 0.5]], "relaxed_in": "r²SCAN", "starting_structure": "a calculated one from the Alexandria database"}, "ground_state": {"method": "r²SCAN", "program": "dft", "energy_above_hull_meV_per_atom": 20, "magnetic_order": "none"}, "notes_on_the_results": {"notes": ["The plasma frequency is 2.64 eV at 3° from [10−1], 2.26 along b and 2.05 at 3° from [101], with a root mean square of 2.33. On their own k-mesh, these sums have 0.15 states per eV and atom at the Fermi level.", "The resistivity times λ is 46.0 × 10⁻¹⁶ Ω m² at 4° from [10−1], 50.7 along b and 62.3 at 4° from [101], with a harmonic mean of 52.2."]}, "run_times": {"this_property": ["r²SCAN single point with band energies, 5 runs (8 atoms, 250 k-points): from 10 s (bands at 134 k-points) to 18 s (bands at 950 k-points) on 16 vCPUs (AMD EPYC), summing to 63 s.", "BoltzTraP2, band interpolation and Boltzmann transport, 3 runs (8 atoms, 5 bands): from 5 s (134 irreducible k-points) to 7 s (950 irreducible k-points) on 4 vCPUs (AMD EPYC), summing to 17 s.", "Together these used 18 vCPU-minutes."]}}